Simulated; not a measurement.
{"formula": "K3SbTe4", "space_group": "I-43m", "property": "refractive index and optical absorption", "method": {"name": "r²SCAN+rVV10 by independent particles, moved to HSE06's gap, without excitons, local fields, phonons or spin–orbit coupling", "program": "dft", "known_error": "In our tests on 54 crystals with direct gaps over 1.2 eV, it missed the refractive index measured below the gap by 3% on average, while Abbe numbers were about a quarter too high, and absorption near the edge was often only half the measured."}, "notes": ["If p, d or f levels of Sb and Te form a band edge, spin–orbit coupling mixes them, which can brighten a weak or forbidden transition, though not one that parity forbids.", "The onsets share the error of HSE06's gap. In our tests on 150 semiconductors to which it gave 1 to 4 eV, HSE06 missed the measured gap by 0.3 eV on average, and was up to about 1 eV too narrow in ionic ones.", "The remaining notes are on the crystal's structure and ground state.", "Without spin–orbit coupling, a narrow gap in r²SCAN+rVV10 of a compound of Sb, Te, Hg or Tl can be too wide as well as too narrow."], "caution": "Some of these results are doubtful; see the notes after them.", "structure": {"cell": {"a": 8.438}, "sites": [["K", "6b", 0, 0.5, 0.5], ["Sb", "2a", 0, 0, 0], ["Te", "8c", 0.188, 0.188, 0.188]], "relaxed_in": "r²SCAN+rVV10", "starting_structure": "a calculated one from the Alexandria database"}, "values": {"refractive_index_at_long_wavelengths": 2.54, "electronic_permittivity": 6.44, "refractive_index_at_589_nm": 3.4, "abbe_number": null, "onset_of_direct_absorption_at_1_per_μm_eV": 1.76, "onset_above_band_gap_eV": 0.74, "onset_of_direct_absorption_at_10_per_μm_eV": 2.21, "direct_absorption_at_589_nm_per_μm": 4.0, "efficiency_of_an_ideal_solar_cell_0.5_μm_thick_by_direct_absorption_percent": 16.2}, "ground_state": {"method": "r²SCAN+rVV10", "program": "dft", "energy_above_hull_meV_per_atom": 20, "magnetic_order": "none"}, "notes_on_the_results": {"notes": ["Every transition is moved up by 0.47 eV, which makes the least direct gap 1.02 eV, as in HSE06. That is also its band gap.", "The transition across r²SCAN+rVV10's least direct gap, at H, is forbidden or nearly so: its Kane energy 2|p|²/m is under 0.01 eV. The first transition at that point whose mean Kane energy is 1 eV or more lies 2.40 eV higher.", "Direct absorption that is under 1 per μm, but can still matter in a thick piece, begins at the least direct gap of 1.02 eV.", "Up to 8 eV, the mean ε₂, smoothed by 0.1 eV, has peaks of 9.4 at 2.4 eV, 11 at 4.6 eV and 9.1 at 6.5 eV.", "Light of 589 nm lies above the direct gap, so the index there is the real part of a complex one, which we haven't tested and which can change fast with the wavelength. The index doesn't rise from 656 nm to 486, where it is 3.04 and 2.34, so it has no Abbe number.", "Sunlight (AM1.5G) offers 47.2 mA/cm² above the band gap of 1.02 eV, of which a film 500 nm thick on a mirror, with no reflection at its front, absorbs 24.7. With only the radiative loss of a perfect absorber with that gap, a film's efficiency would be 16.2%.", "Spin–orbit coupling, which is left out, narrows the least direct gap by 0.05 eV, and may move the onsets by as much."]}, "run_times": {"this_property": ["HSE06 single point (8 atoms, 4×4×4 k-mesh): 23 s on 16 vCPUs (Intel Xeon).", "r²SCAN+rVV10 single point with independent-particle optics (8 atoms, 5×5×5 k-mesh, 104 bands, k·p interpolation between the k-points): 59 s on 4 vCPUs (Intel Xeon).", "r²SCAN+rVV10 single point with independent-particle optics (8 atoms, 5×5×5 k-mesh, 1 k-point for the optics, 15 empty bands): 35 s on 4 vCPUs (Intel Xeon).", "Together these used 12 vCPU-minutes."]}}